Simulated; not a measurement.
{"formula": "CaHgBr2", "space_group": "R-3m", "property": "refractive index and optical absorption", "method": {"name": "r²SCAN+rVV10 by independent particles, moved to HSE06's gap, without excitons, local fields, phonons or spin–orbit coupling", "program": "dft", "known_error": "In our tests on 54 crystals with direct gaps over 1.2 eV, it missed the refractive index measured below the gap by 3% on average, while Abbe numbers were about a quarter too high, and absorption near the edge was often only half the measured."}, "notes": ["Local fields would lower the index and the absorption most for light polarised perpendicular to its layers. In our tests on four layered semiconductors, that index less the one within the layers was 0.2 to 0.6 too high, so a large birefringence may be half the real one, and a small one many times too small or of the wrong sign. If p, d or f levels of Hg form a band edge, spin–orbit coupling mixes them, which can brighten a weak or forbidden transition, though not one that parity forbids.", "The onsets share the error of HSE06's gap. In our tests on 150 semiconductors to which it gave 1 to 4 eV, HSE06 missed the measured gap by 0.3 eV on average, and was up to about 1 eV too narrow in ionic ones.", "Coordinates of k are in the reciprocal axes of the conventional cell.", "The remaining notes are on the crystal's structure and ground state.", "The gap of a halide in r²SCAN+rVV10 is typically 25 to 35% too narrow, by our tests.", "With spin–orbit coupling a gap in r²SCAN+rVV10 is usually too narrow, so it needn't be nearer the real one than the gap without."], "caution": "Some of these results are doubtful; see the notes after them.", "structure": {"cell": {"a": 4.152, "c": 27.581}, "sites": [["Ca", "3a", 0, 0, 0], ["Hg", "3b", 0, 0, 0.5], ["Br", "6c", 0, 0, 0.2755]], "relaxed_in": "r²SCAN+rVV10", "starting_structure": "a calculated one from the Alexandria database"}, "values": {"refractive_index_at_long_wavelengths": 1.93, "electronic_permittivity": 3.74, "refractive_index_at_589_nm": 2.01, "refractive_index_at_589_nm_by_polarisation": {"across c": 2.02, "along c": 1.97}, "birefringence_at_long_wavelengths": 0.031, "birefringence_at_589_nm": 0.048, "abbe_number": 17, "onset_of_direct_absorption_at_1_per_μm_eV": 4.09, "onset_above_band_gap_eV": 0.34, "onset_of_direct_absorption_at_10_per_μm_eV": 4.17, "direct_absorption_at_589_nm_per_μm": 0, "efficiency_of_an_ideal_solar_cell_0.5_μm_thick_by_direct_absorption_percent": 0.0}, "ground_state": {"method": "r²SCAN+rVV10", "program": "dft", "energy_above_hull_meV_per_atom": 98, "magnetic_order": "none"}, "notes_on_the_results": {"notes": ["Every transition is moved up by 0.43 eV, which makes the least direct gap 4.05 eV, as in HSE06. The band gap in HSE06 is 3.75 eV, and without phonons nothing is absorbed between the two.", "The transition across r²SCAN+rVV10's least direct gap, at the zone-boundary point k = (0.5, 0, 0.5), is weak: its Kane energy 2|p|²/m is 0.36 eV, as a mean over polarisations (0.23 across c and 0.61 along c). The first transition at that point whose mean Kane energy is 1 eV or more lies 0.19 eV higher.", "The polarisations' onsets lie close together: their spread, from where one reaches 1 per μm to where all do, is 0.03 eV.", "Up to 11 eV, the mean ε₂, smoothed by 0.1 eV, has peaks of 3.8 at 4.6 eV, 5.7 at 6.1 eV, 4.7 at 7.2 eV and 5.4 at 8.4 eV.", "Spin–orbit coupling, which is left out, narrows the least direct gap by 0.09 eV, and may move the onsets by as much.", "The remaining notes are on the crystal's structure and ground state.", "The crystal's relaxation began in space group C2/m with 4 atoms in the primitive cell, and ended within 0.03 Å of the higher symmetry of space group R-3m."]}, "run_times": {"this_property": ["HSE06 single point with band energies (4 atoms, 36 k-points, bands at 6 k-points): 19 s on 16 vCPUs (Intel Xeon).", "r²SCAN+rVV10 single point with independent-particle optics (4 atoms, 144 k-points, 52 bands, k·p interpolation between the k-points): 36 s on 4 vCPUs (Intel Xeon).", "r²SCAN+rVV10 single point with independent-particle optics (4 atoms, 144 k-points, 1 k-point for the optics, 17 empty bands): 15 s on 4 vCPUs (Intel Xeon).", "Together these used 8.5 vCPU-minutes."]}}